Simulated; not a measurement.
{"formula": "MgNi6As4", "space_group": "P-6m2", "property": "electric field gradients and quadrupole couplings", "method": {"name": "r²SCAN", "program": "our DFT code", "known_error": "In our tests on 74 crystals, 83 quadrupole couplings of various elements lay typically 10% from the measured ones, and within 25% four times in five, though small ones can be far off."}, "notes": ["The gradients are for atoms at rest. Vzz is the tensor's principal value of largest size. A coupling is the size of eQVzz/h, for the isotope's tabulated quadrupole moment Q (Stone, IAEA, INDC(NDS)-0833, 2021). A site's number counts its element's sites in the structure's order."], "caution": "Some of these results are doubtful; see the notes after them.", "values": {"sites": {"Mg": {"Vzz_1e21_V_per_m2": -0.47, "asymmetry": 0.0, "isotope": "25Mg", "quadrupole_coupling_size_MHz": 2.26, "highest_NQR_line_MHz": 0.679}, "Ni1": {"Vzz_1e21_V_per_m2": 3.11, "asymmetry": 0.45, "isotope": "61Ni", "quadrupole_coupling_size_MHz": 12.2, "highest_NQR_line_MHz": 6.3}, "Ni2": {"Vzz_1e21_V_per_m2": -1.49, "asymmetry": 0.86, "isotope": "61Ni", "quadrupole_coupling_size_MHz": 5.82, "highest_NQR_line_MHz": 3.25}, "As1": {"Vzz_1e21_V_per_m2": -2.63, "asymmetry": 0.0, "Vzz_axis": "along c", "isotope": "75As", "quadrupole_coupling_size_MHz": 19.7, "highest_NQR_line_MHz": 9.87}, "As2": {"Vzz_1e21_V_per_m2": -5.02, "asymmetry": 0.68, "Vzz_axis": "at right angles to c", "isotope": "75As", "quadrupole_coupling_size_MHz": 37.7, "highest_NQR_line_MHz": 20.3}}}, "structure": {"cell": {"a": 6.892, "c": 3.563}, "sites": [["Mg", "1a", 0, 0, 0], ["Ni", "3j", 0.5382, 0.4618, 0], ["Ni", "3k", 0.1998, 0.8002, 0.5], ["As", "1c", "1/3", "2/3", 0], ["As", "3k", 0.8179, 0.1821, 0.5]], "relaxed_in": "r²SCAN", "starting_structure": "a calculated one from the Alexandria database"}, "ground_state": {"method": "r²SCAN", "program": "our DFT code", "energy_above_hull_meV_per_atom": 41, "magnetic_order": "none"}, "notes_on_the_results": {"notes": ["By Löwdin's projections, As1's p orbital along the axis of Vzz holds 1.35 electrons, and the two across it 1.34 each on average; As2's p orbital along the axis of Vzz holds 1.33 electrons, and the two across it 1.33 each on average. These counts move charge from anions to cations, so they compare only between sites with like neighbours, and to about 0.03 electron. In our tests an imbalance of under 0.2 electron followed the gradient poorly.", "The gradient at Ni1 and Ni2 is less sure than the known error says. In our repeats of gradients over 0.3 × 10²¹ V/m² that passed our other checks, our DFT code's and VASP's sizes differed by over a quarter at 17 of 48 sites of Ni and 12 of 44 of Ir, against 4% of all others.", "At Mg, Ni1 and Ni2, a coarser mesh of k-points may change the gradient by up to a quarter, or by 0.04 × 10²¹ V/m² where it is small.", "Where the asymmetry is near 1, Vzz's sign and axis say little."]}, "run_times": {"this_property": ["Our DFT code, r²SCAN single point with electric field gradients, 2 runs (11 atoms): 46 s (686 k-points) and 62 s (1,458 k-points) on 4 vCPUs (AMD EPYC).", "Our DFT code, r²SCAN single point (11 atoms, 686 k-points): 71 s on 4 vCPUs (AMD EPYC).", "Together these used 12 vCPU-minutes."]}}